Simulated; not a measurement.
{"formula": "Cu2HgGeSe2S2", "space_group": "C2", "property": "piezoelectric response", "method": {"name": "r²SCAN, from the Berry phases and stresses of strained cells, the Born charges and the vibrations at Γ, at 0 K", "program": "dft", "known_error": "In our tests of r²SCAN on three crystals like wurtzite, d₃₃ was 2 to 20% from the measured one, and a soft crystal's coefficients, or those whose electrons' and atoms' parts largely cancel, can be much further off."}, "notes": ["The coefficients are the independent ones of one domain, in Voigt's notation, with x along a and y in the plane of a and b. e is for a held strain, and d for a free crystal.", "The values leave out spin–orbit coupling.", "The remaining notes are on the crystal's structure and ground state.", "The ground state's two gaps alone don't show whether spin–orbit coupling has inverted the bands.", "r²SCAN puts Cu's and Ag's filled d levels too high, so such a compound's gap is typically 0.6 to 1.1 eV too narrow, and can close."], "caution": "Some of these results are doubtful; see the notes after them.", "values": {"largest_longitudinal_e_C_per_m2": null, "largest_longitudinal_d_pC_per_N": null, "largest_shear_d_pC_per_N": null, "size_of_hydrostatic_d_pC_per_N": null, "largest_longitudinal_g_mV_m_per_N": null, "largest_thickness_coupling_k2_percent": null, "largest_shear_thickness_coupling_k2_percent": null, "largest_clamped_film_e31f_C_per_m2": null, "largest_harvesting_figure_GPa": null, "e_C_per_m2": null, "d_pC_per_N": null}, "structure": {"cell": {"a": 12.11, "b": 5.64, "c": 5.656, "beta": 117.1}, "sites": [["Cu", "4c", 0.2505, 0, 0.2803], ["Hg", "2a", 0, 0.5024, 0], ["Ge", "2b", 0, 0.0176, 0.5], ["Se", "4c", 0.1398, 0.7805, 0.8652], ["S", "4c", 0.1323, 0.234, 0.4036]], "relaxed_in": "r²SCAN", "starting_structure": "a calculated one from the Open Quantum Materials Database"}, "ground_state": {"method": "r²SCAN", "program": "dft", "energy_above_hull_meV_per_atom": 19, "magnetic_order": "none"}, "notes_on_the_results": {"notes": ["The numbers that follow are only as calculated, and are too unsure to count as results. In r²SCAN the gap is only 0.06 eV, under our limit of 0.1 eV, below which the response to a field may not be converged.", "Piezoelectric stress coefficients, with x along a and y in the plane of a and b: e₁₄ = 0.03, e₁₆ = 0.17, e₂₁ = 0.28, e₂₂ = 0.04, e₂₃ = −0.21, e₂₅ = −0.16, e₃₄ = −0.12 and e₃₆ = −0.25 C/m². Strain coefficients, for a free crystal, as calculated but too unsure to count: d₁₄ = 0.9, d₁₆ = 4.5, d₂₁ = 3.6, d₂₂ = 0.4, d₂₃ = −3.4, d₂₅ = −4.4, d₃₄ = −3.6 and d₃₆ = −6.9 pC/N.", "Elastic constants, with the atoms free and no field: C₁₁ = 103, C₁₂ = 59.1, C₁₃ = 44.9, C₂₂ = 93.2, C₂₃ = 59.3, C₃₃ = 103, C₄₄ = 37.6, C₅₅ = 22.4, C₆₆ = 37.8, C₁₅ = −11.2, C₂₅ = 0.0, C₃₅ = 7.1 and C₄₆ = −1.6 GPa.", "The longitudinal e is largest in size along (x, y, z) = (−0.77, 0.59, 0.25), at +0.29 C/m². Of that, −0.87 comes from the electrons with the atoms held, and +1.16 from the atoms' shifts.", "A plate's most nearly longitudinal thickness vibration has a coupling k² of up to 0.4%, with the plate's normal along (x, y, z) = (−0.77, 0.59, 0.25). Along it, the static permittivity with the cell held is 18.6, and the stiffness against stretching is 121 GPa. A shear thickness vibration's k² is up to 1.4%, with the normal along (x, y, z) = (−0.33, 0.71, 0.63). Its motion is along (x, y, z) = (0.89, 0.03, 0.46), with an e of 0.31 C/m² in size and a stiffness at zero field of 36.0 GPa. The static permittivity along that normal is 20.3.", "In a film that its substrate holds in the plane, the transverse coefficient e₃₁,f, which is the charge on its faces for a stretch in the plane, is up to 0.32 C/m² in size, with the film's normal along c, which is (x, y, z) = (−0.46, 0.00, 0.89). With that normal, e₃₁,f is −0.32 C/m² for a stretch along (x, y, z) = (0.63, 0.71, 0.32), against +0.32 for one across that. Of the −0.32, +0.82 comes from the electrons with the atoms held, and −1.14 from the atoms' shifts. The harvesting figure e₃₁,f²/ε is up to 0.6 GPa, with the normal along c, which is (x, y, z) = (−0.46, 0.00, 0.89), where the film's relative permittivity is 20.4.", "In size, the largest longitudinal d is 3.8 pC/N, along (x, y, z) = (−0.77, 0.59, 0.24). The largest voltage coefficient g of a plate with electrodes on its faces, which is d over the free crystal's permittivity, both along its normal, is 22.7 mV m/N, along (x, y, z) = (−0.79, 0.57, 0.23). The largest shear coefficient of any cut is 8.9 pC/N in size, with the field along c, which is (x, y, z) = (−0.46, 0.00, 0.89), and the shear in the plane normal to the field. The hydrostatic coefficient, which is the polarisation that an equal pressure on all sides gives, is 0.5 pC/N in size. For a field along the polar axis, in whichever sense gives the larger result, the least of the three principal strain coefficients is −4.1 pC/N.", "The electrons' and the atoms' parts largely cancel, so e and the figures that follow from it are rough."]}, "run_times": {"this_property": ["r²SCAN DFPT Γ-point phonons, permittivity and Born charges with their ground state (8 atoms, 240 k-points, 1,200-point k-mesh for the density and further k-points of its own for the field's response): 3.0 min on 16 vCPUs (AMD EPYC).", "r²SCAN single point with Berry-phase polarisation, 9 runs (8 atoms, 8×8×8 k-mesh): 50 to 94 s each on 16 vCPUs (AMD EPYC), summing to 11 min.", "Together these used 3.7 vCPU-hours."]}}